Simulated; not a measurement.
{"formula": "Fr3Ni2F7", "space_group": "I4/mmm", "property": "refractive index and optical absorption", "method": {"name": "r²SCAN+U by independent particles, moved to HSE06's gap, without excitons, local fields, phonons or spin–orbit coupling", "program": "dft", "known_error": "We have no test on magnets, and in our tests on 54 other crystals with direct gaps over 1.2 eV, it missed the refractive index measured below the gap by 3% on average."}, "notes": ["In a magnet one shift for all transitions is crude, and those within an ion's own shell, which colour many such crystals, are missing.", "Spin–orbit coupling, which is left out, narrows the band gap by an estimated 0.28 eV, and may move the onsets by as much.", "The onsets share the error of HSE06's gap. In our tests on 44 magnetic insulators of 3d metals, HSE06 missed the measured gap, mostly an edge of absorption, by 0.7 eV on average, and was usually too wide.", "The remaining notes are on the crystal's structure and ground state.", "Nearly all the compounds of Fr from which the hull is built are copies of like elements' compounds, so a missing competing phase is likelier than usual.", "In our tests on five chlorides and bromides, the gap in r²SCAN with a U was up to 1.5 eV too narrow. We have tested no fluoride, whose gap may be several eV too narrow.", "With spin–orbit coupling a gap in r²SCAN+U is usually too narrow, so it needn't be nearer the real one than the gap without.", "r²SCAN+U can choose the wrong magnetic order, or give one to a crystal that really has none."], "caution": "The crystal's structure or ground state is in some doubt; see the notes after the results.", "values": {"refractive_index_at_long_wavelengths": 1.64, "electronic_permittivity": 2.69, "refractive_index_at_589_nm": 1.65, "birefringence_at_long_wavelengths": 0.0, "birefringence_at_589_nm": 0.001, "abbe_number": 68, "onset_of_direct_absorption_at_1_per_μm_eV": 6.31, "onset_above_band_gap_eV": 0.41, "onset_of_direct_absorption_at_10_per_μm_eV": 6.45, "direct_absorption_at_589_nm_per_μm": 0, "efficiency_of_an_ideal_solar_cell_0.5_μm_thick_by_direct_absorption_percent": 0.0}, "structure": {"cell": {"a": 4.25, "c": 23.717}, "sites": [["Fr", "2a", 0, 0, 0], ["Fr", "4e", 0, 0, 0.1853], ["Ni", "4e", 0, 0, 0.4115], ["F", "2b", 0, 0, 0.5], ["F", "4e", 0, 0, 0.3288], ["F", "8g", 0, 0.5, 0.0916]], "relaxed_in": "r²SCAN+U (U = 2.4 eV on Ni)", "starting_structure": "a guess, made by putting other elements into another crystal's structure, with its cell estimated from like compounds, by learned potentials and a fit to DFT's volumes"}, "ground_state": {"method": "r²SCAN+U", "program": "dft", "energy_above_hull_meV_per_atom": 51, "magnetic_order": "antiferromagnetic"}, "notes_on_the_results": {"notes": ["Every transition is moved up by 1.23 eV, which makes the least direct gap 6.05 eV, as in HSE06. The band gap in HSE06 is 5.90 eV, and without phonons nothing is absorbed between the two.", "The transition across r²SCAN+U's least direct gap is forbidden or nearly so: its Kane energy 2|p|²/m is under 0.01 eV. The first transition at that point whose mean Kane energy is 1 eV or more lies 1.48 eV higher.", "Some polarisation reaches 1 per μm at 6.29 eV, and at 6.51 eV all of them do, a spread of 0.22 eV. By axis, it is first reached at 6.29 eV across c and 6.51 eV along c.", "Up to 13 eV, the mean ε₂, smoothed by 0.1 eV, has peaks of 0.89 at 7.0 eV and 1.5 at 8.9 eV.", "The remaining notes are on the crystal's structure and ground state.", "The ground state's band edges weren't searched for again with spin–orbit coupling, so its gap with that may be too wide."]}, "run_times": {"this_property": ["HSE06 single point with band energies (24 atoms, 15 k-points, bands at 2 k-points, spin-polarised): 22 s on 32 vCPUs (AMD EPYC).", "r²SCAN+U single point with independent-particle optics, 2 runs (24 atoms, 100 k-points, spin-polarised): 62 s (1 k-point for the optics, 71 empty bands) and 27 min (105 empty bands, k·p interpolation between the k-points) on 16 vCPUs (Intel Xeon).", "Together these used 7.7 vCPU-hours."]}}